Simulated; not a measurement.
{"formula": "C2H11N9O8", "space_group": "Cc", "property": "spin–orbit splittings at the band edges", "method": {"name": "r²SCAN with spin–orbit coupling", "program": "dft", "known_error": "In our tests on 11 semiconductors with no atom heavier than tellurium, r²SCAN's split-off energies were typically 5% under the measured ones (in Carrier and Wei, arXiv:cond-mat/0403409), while its gaps are usually too narrow, and its spin splittings have had only one test against measurement (Sakano et al., arXiv:1205.3005)."}, "notes": ["The bands, and so the gap, were made self-consistent with spin–orbit coupling, with no atom moved.", "Coordinates of k are in the reciprocal axes of the conventional cell.", "The remaining notes are on the crystal's structure and ground state.", "In a crystal of molecules, the gap in r²SCAN+rVV10 was typically 35 to 45% narrower than by G₀W₀ in our tests."], "structure": {"cell": {"a": 12.892, "b": 6.548, "c": 13.777, "beta": 116.66}, "sites": [["C", "4a", 0, 0.0956, 0], ["C", "4a", 0.2308, 0.2102, 0.5605], ["H", "4a", 0.0086, 0.0034, 0.1456], ["H", "4a", 0.0181, 0.2021, 0.871], ["H", "4a", 0.0857, 0.3558, 0.5394], ["H", "4a", 0.1331, 0.2609, 0.9974], ["H", "4a", 0.0996, 0.3169, 0.4193], ["H", "4a", 0.126, 0.1468, 0.1526], ["H", "4a", 0.2296, 0.2597, 0.7061], ["H", "4a", 0.3529, 0.1329, 0.7116], ["H", "4a", 0.358, 0.4275, 0.9757], ["H", "4a", 0.3807, 0.0609, 0.5686], ["H", "4a", 0.3538, 0.4573, 0.3593], ["O", "4a", 0.0053, 0.4631, 0.2762], ["O", "4a", 0.0164, 0.4506, 0.6291], ["O", "4a", 0.155, 0.3691, 0.7871], ["O", "4a", 0.1677, 0.1232, 0.344], ["O", "4a", 0.2708, 0.3131, 0.2163], ["O", "4a", 0.2938, 0.3183, 0.0695], ["O", "4a", 0.3348, 0.0267, 0.895], ["O", "4a", 0.4355, 0.4063, 0.2242], ["N", "4a", 0.0504, 0.0733, 0.1072], ["N", "4a", 0.0516, 0.2053, 0.953], ["N", "4a", 0.0601, 0.4523, 0.7316], ["N", "4a", 0.1302, 0.2968, 0.5006], ["N", "4a", 0.2638, 0.0705, 0.4116], ["N", "4a", 0.2748, 0.2017, 0.6673], ["N", "4a", 0.2998, 0.1246, 0.5186], ["N", "4a", 0.3334, 0.3452, 0.1701], ["N", "4a", 0.398, 0.4929, 0.4392]], "relaxed_in": "r²SCAN+rVV10", "starting_structure": "a measured one from the Crystallography Open Database"}, "values": {"r²SCAN_gap_without_the_coupling_eV": 3.39, "r²SCAN_gap_with_the_coupling_eV": 3.39, "valence_top_at": "Γ", "conduction_bottom_at": "near k = (0.92, 0.03, −0.86)", "valence_spin_splitting_meV": 0, "valence_spin_splitting_coefficient_α_eV_Å": "under 0.05", "conduction_spin_splitting_meV": 0, "conduction_spin_splitting_coefficient_α_eV_Å": "under 0.05"}, "ground_state": {"method": "r²SCAN+rVV10", "program": "dft", "energy_above_hull_meV_per_atom": 390, "magnetic_order": "none"}, "notes_on_the_results": {"notes": ["Without the coupling, neither edge is a threefold level that lies clear of the other bands, so no split-off energy is given.", "Spins at the valence edge: the band's two branches lie within 1 meV of each other. Near Γ they have no splitting that is linear in k, or one with a coefficient under 0.05 eV Å.", "Spins at the conduction edge: the band's two branches lie within 1 meV of each other. Near the zone-boundary point k = (1, 0, 0) they have no splitting that is linear in k, or one with a coefficient under 0.05 eV Å."]}, "run_times": {"this_property": ["r²SCAN single point, 2 runs (60 atoms): 10 s (25 k-points) and 17 s (100 k-points) on 16 vCPUs (AMD EPYC).", "r²SCAN single point with band energies, 2 runs (60 atoms, 25 k-points): 20 s (bands at 19 k-points) and 24 s (bands at 64 k-points) on 16 vCPUs (AMD EPYC).", "r²SCAN+SOC single point with band energies (60 atoms, 25 k-points, with a search for the band edges over many further k-points): 90 s on 16 vCPUs (AMD EPYC).", "Together these used 43 vCPU-minutes."]}}